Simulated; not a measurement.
{"material": "amorphous Ag₁₁Ge₆Te₈₃", "family": "selector and phase-change alloys", "design": {"base": "Te", "second": "Ge", "second_percent": 6, "third": "Ag", "third_percent": 11, "fourth": null, "fourth_percent": 0}, "nominal_atomic_percent": {"Ag": 11.0, "Ge": 6.0, "Te": 83.0}, "method": "One cell of this glass, which learned potentials quenched from the melt and DFT then relaxed. One cell's values scatter about the glass's. The melts were cooled under a load, which was chosen to bring six trial glasses near their measured densities. So fast a quench leaves more disorder than a real glass has, and the composition may really crystallise or unmix. VASP then calculated the cells in r²SCAN+rVV10 at one k-point, without spin. A cell counts as relaxed if no force is over 0.15 eV/Å. A learned potential proposes how the ions follow a strain or a field, and directions in which it slides are pinned. That can leave one cell's modulus a fifth too high. The moduli are Voigt's averages, an upper bound. Neighbours are counted within 0.4 Å of the sum of their covalent radii but not across four-membered rings, and their means are over the atoms. The mean bond length averages each kind of bond's median. The formation energy is from the elements' crystals and molecules, whose runs had their own cutoff and k-meshes, with no correction. The electrons' responses are plain r²SCAN's. The spectrum is of independent electrons on a finer mesh, with the empty bands raised by HSE06's shift. Tauc's line is fitted where α is 100,000 to 400,000 per cm. The index is at 1550 nm, from that spectrum alone. The index leaves out the defects' absorption, below the Tauc gap or under 0.25 eV in r²SCAN. A nearly gapless cell's index can be a fifth from the others'.", "check_against_measurements": {"summary": "Against measurements on chalcogenide films and glasses, this method's mean error, and its root-mean-square error in a change, were: density 3% low and 4% (32 cases, and 1 with no value); Young's modulus 14% low and 20% (32 cases); index 7% high and 11% (18 cases); dielectric constant κ 4% high and 24% (8 cases, and 2 with no value); Tauc gap 22% low and 29% (27 cases). Over amorphous materials of all sorts, they were 1% high and 2% for 50 bond lengths, and 1% high and 13% for 53 coordination numbers. Between like materials the Tauc gap did no better than predicting no change. There were too few cases to judge dielectric constant κ. No formation energy or thermal conductivity was compared.", "properties": {"density": {"bar": "met", "least_change_taken_as_resolved": "10%"}, "Young's modulus": {"bar": "missed, with an error in a change of 20%, against a bar of 13% and 44% for predicting no change", "least_change_taken_as_resolved": "22%"}, "refractive index": {"bar": "missed, with an error in a change of 11%, against a bar of 3.5% and 22% for predicting no change", "least_change_taken_as_resolved": "13%"}, "mean bond length": {"bar": "missed, with an error in a change of 2.7% among films, against a bar of 2% and 22% for predicting no change", "least_change_taken_as_resolved": "4%"}, "mean coordination number": {"bar": "missed, with an error in a change of 13% (15% among films), against a bar of 10% and 69% for predicting no change", "least_change_taken_as_resolved": "17%"}}, "failed": {"Tauc gap, between like materials": "an error in a change of 29%, against a bar of 9% and 24% for predicting no change"}}, "atoms_in_the_cell": {"Ag": 10, "Ge": 6, "Te": 81}, "density_g_per_cm3": 6.109, "youngs_modulus_gpa": 24.252, "mean_coordination": 2.825, "mean_bond_length_angstrom": 2.829, "formation_energy_ev_per_atom": 0.077, "refractive_index": 4.952, "bulk_modulus_gpa": 19.894, "shear_modulus_gpa": 9.35, "hse06_gap_between_levels_at_gamma_ev": 0.328, "failures": ["It gave no response to a field. Its gap in r²SCAN is under 0.25 eV, which is too narrow for a finite field."], "structure_from_the_learned_potential": {"cubic_cell_side_angstrom": 14.541, "positions_angstrom": {"Ag": [[12.231, 7.823, 9.501], [0.591, 7.638, 10.608], [11.123, 0.445, 4.818], [4.955, 3.39, 2.261], [0.022, 10.943, 1.403], [6.573, 3.503, 12.928], [3.46, 5.174, 8.34], [9.085, 5.268, 13.162], [8.849, 13.265, 1.772], [6.186, 9.786, 10.488]], "Ge": [[12.575, 12.15, 7.644], [7.76, 0.148, 3.614], [4.894, 7.775, 6.653], [11.65, 12.512, 13.583], [5.409, 13.63, 8.815], [9.224, 8.499, 2.885]], "Te": [[7.679, 2.102, 7.125], [5.931, 10.507, 0.55], [9.315, 11.677, 4.215], [7.178, 2.665, 4.382], [2.756, 1.174, 11.339], [2.1, 6.822, 6.357], [12.599, 6.868, 6.901], [12.325, 3.421, 10.026], [0.529, 8.539, 7.946], [13.959, 11.398, 5.534], [3.779, 0.742, 2.895], [3.171, 13.126, 9.964], [2.125, 3.233, 1.075], [14.466, 12.483, 13.631], [12.469, 3.511, 0.271], [8.745, 10.699, 0.664], [1.637, 3.646, 12.536], [2.313, 9.274, 4.179], [4.718, 7.71, 9.437], [10.194, 8.112, 13.218], [8.747, 13.851, 5.953], [14.446, 9.116, 12.756], [0.468, 0.454, 0.065], [14.069, 4.111, 7.954], [12.377, 10.115, 11.175], [4.811, 0.394, 6.626], [5.647, 11.608, 12.509], [2.868, 9.139, 0.133], [13.623, 5.829, 13.824], [11.616, 6.038, 11.653], [6.78, 5.437, 9.432], [8.948, 11.743, 12.402], [6.625, 14.496, 0.049], [4.82, 7.839, 3.212], [9.596, 1.175, 12.652], [10.617, 10.447, 7.688], [1.115, 5.78, 1.671], [9.062, 12.704, 9.603], [3.797, 5.056, 4.259], [11.793, 9.203, 5.433], [11.335, 7.489, 1.39], [13.973, 12.083, 9.855], [6.909, 6.981, 13.726], [11.111, 0.104, 0.807], [13.802, 1.718, 11.812], [3.814, 0.049, 0.166], [6.863, 10.161, 4.186], [0.431, 0.062, 2.965], [2.892, 9.988, 8.892], [7.118, 0.306, 10.32], [3.1, 2.342, 7.882], [10.58, 3.163, 4.439], [1.198, 13.677, 5.778], [2.236, 2.783, 5.28], [7.25, 2.524, 0.905], [13.886, 5.689, 3.951], [2.875, 6.85, 12.903], [10.113, 4.668, 1.17], [4.25, 10.753, 6.562], [7.813, 8.511, 6.439], [8.888, 6.507, 4.838], [8.855, 9.053, 10.739], [12.41, 13.386, 3.011], [6.721, 11.448, 8.222], [1.315, 5.06, 10.04], [2.871, 10.94, 12.556], [5.606, 5.067, 6.546], [13.387, 3.05, 4.755], [11.967, 0.145, 7.477], [11.619, 14.349, 11.315], [4.746, 5.261, 14.242], [11.829, 10.42, 1.274], [5.169, 2.464, 10.744], [14.357, 8.632, 2.957], [2.585, 11.4, 2.337], [7.406, 6.67, 2.023], [5.459, 13.263, 3.862], [8.751, 3.441, 11.123], [9.096, 6.869, 8.878], [10.105, 3.549, 7.185], [0.174, 0.359, 8.077]]}}, "structure_relaxed_by_dft": {"cubic_cell_side_angstrom": 14.768, "positions_angstrom": {"Ag": [[12.632, 7.928, 9.707], [0.762, 7.411, 10.53], [11.22, 0.538, 4.851], [5.003, 3.163, 2.687], [14.653, 11.027, 1.163], [6.58, 3.51, 13.265], [3.277, 5.653, 8.287], [9.273, 5.548, 13.335], [9.075, 13.529, 1.963], [6.336, 10.067, 10.738]], "Ge": [[12.675, 12.452, 7.701], [7.808, 0.042, 3.838], [5.024, 7.971, 6.697], [11.688, 12.779, 13.94], [5.419, 13.858, 9.116], [9.5, 8.581, 2.92]], "Te": [[7.902, 2.111, 7.369], [5.845, 10.51, 0.49], [9.716, 11.962, 4.419], [7.159, 2.573, 4.662], [2.955, 0.838, 12.08], [2.096, 7.284, 6.157], [12.766, 7.11, 7.097], [12.351, 3.597, 10.226], [0.498, 8.708, 8.002], [13.756, 11.287, 5.579], [3.882, 0.457, 3.21], [3.111, 13.375, 10.219], [2.217, 3.36, 1.449], [14.455, 12.59, 13.69], [12.58, 3.512, 14.469], [8.647, 10.924, 0.882], [1.909, 3.35, 13.452], [2.502, 9.692, 4.003], [4.802, 7.985, 9.51], [10.287, 8.306, 13.44], [8.948, 14.114, 6.152], [0.099, 9.143, 12.519], [0.446, 0.36, 14.457], [14.315, 4.064, 8.336], [12.738, 10.338, 11.075], [5.071, 0.492, 6.929], [5.58, 11.873, 12.795], [2.89, 8.966, 14.559], [13.789, 5.836, 13.654], [11.792, 6.168, 11.689], [6.777, 5.551, 9.688], [9.228, 12.006, 12.767], [6.707, 0.073, 0.201], [5.18, 8.119, 3.142], [9.716, 1.26, 13.033], [10.537, 11.009, 8.143], [1.046, 5.948, 1.75], [9.449, 12.972, 10.073], [3.93, 5.173, 4.399], [11.646, 9.361, 5.77], [11.554, 7.378, 1.365], [14.232, 12.36, 9.826], [7.036, 7.144, 13.982], [11.349, 0.086, 0.992], [14.011, 1.811, 12.173], [3.941, 0.072, 0.411], [7.317, 10.305, 4.218], [0.504, 14.634, 3.161], [2.913, 10.165, 8.923], [7.065, 0.317, 10.692], [3.362, 2.479, 7.972], [10.559, 3.259, 4.371], [1.227, 13.581, 5.636], [2.122, 3.184, 5.621], [7.257, 2.658, 1.087], [14.411, 5.456, 4.11], [3.054, 6.664, 12.75], [10.402, 4.817, 1.085], [4.285, 11.302, 6.675], [7.985, 8.641, 6.492], [9.062, 6.573, 4.88], [8.963, 9.079, 10.93], [12.592, 13.521, 3.19], [6.588, 11.66, 8.286], [1.507, 4.811, 10.184], [2.892, 10.848, 12.496], [5.649, 5.279, 6.735], [13.306, 2.899, 4.018], [12.299, 0.277, 7.478], [11.791, 0.131, 11.541], [4.889, 5.432, 14.45], [11.893, 10.599, 0.857], [5.109, 2.326, 11.076], [14.75, 9.011, 3.001], [2.64, 11.411, 1.656], [7.567, 6.768, 2.145], [5.557, 13.105, 3.973], [8.809, 3.495, 11.563], [9.153, 6.865, 9.195], [10.338, 3.634, 7.172], [0.309, 0.716, 7.496]]}}, "run_times": ["melt and quench on the learned potential PET-MAD-S 1.6 (with VASP's single points, to correct its pressure), 6 runs (97 to 104 atoms): 3,637 to 4,721 s each on 4 vCPUs (Intel Xeon).", "r²SCAN+rVV10 relaxation in VASP, 6 runs (97 to 104 atoms): 963 to 2,009 s each on 16 vCPUs (AMD EPYC, Intel Xeon).", "a step, with no result, 4 runs: 76 to 160 s each on 16 vCPUs (AMD EPYC, Intel Xeon).", "r²SCAN+rVV10 elastic constants in VASP, 6 runs (97 to 104 atoms): 1,169 to 1,635 s each on 16 vCPUs (AMD EPYC, Intel Xeon).", "HSE06 levels in VASP, 4 runs (97 to 104 atoms): 201 to 278 s each on 16 vCPUs (AMD EPYC, Intel Xeon).", "r²SCAN optical spectrum in VASP, 4 runs (97 to 104 atoms): 407 to 927 s each on 16 vCPUs (AMD EPYC, Intel Xeon)."]}